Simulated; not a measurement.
{"formula": "CaNi2O4", "space_group": "P2/c", "property": "lattice thermal conductivity", "of": {"temperature_K": 300}, "method": {"name": "the phonons' Boltzmann equation with three-phonon, four-phonon and isotope scattering but none by spins, and wave-like tunnelling between branches, on forces from r²SCAN+U", "program": "The DFT code, phono3py 4.13 and FourPhonon 1.3, with our own scripts for the force constants", "known_error": "In our test of r²SCAN near 300 K on 44 crystals that are bonded in three dimensions, it lay typically 13% above single crystals' measured values and 50% above polycrystals', and one in ten was off by a factor of 2. None of those was a metal or a magnet, or held hydrogen."}, "notes": ["The crystal is taken as perfectly ordered, and any mixing of its elements on one kind of site, as in a solid solution, would usually lower the conductivity, and greatly if their masses differ widely.", "The conductivity is a mean over directions, for the perfect lattice as it is at 0 K, whether or not that survives to this temperature.", "The force constants were fitted to the forces in 70 randomly displaced supercells, with Born charges found by perturbation theory with PBEsol+U, on the crystal as relaxed in that, with a U of 6.2 eV on Ni.", "The forces are those of the ferrimagnetic state that was calculated, at 0 K. Heat that the spins carry is left out, and so is their scattering of phonons. That scattering would lower the lattice's part, above all where the spins are disordered. In our test at 300 K, MnF₂, MnO and MnTe, and NiO and Fe₂O₃ with a U, came out at 0.7 to 1.4 times their measured conductivities, but Cr₂O₃ at 3.4 times.", "The strongest bonds set the cubic forces' share, which says little of a loosely held atom.", "The carriers' medians are weighted by the heat that each mode carries, and that of the free path needn't be the product of the other two. These medians follow whichever modes still carry the heat, so more scattering can raise them.", "Branches are counted from the lowest at each wavevector.", "The phonons' mesh has 189 wavevectors, and a listed mode's share of the heat is that of all its equivalent wavevectors together. The modes nearest Γ also stand for the longer waves that the mesh misses, so their shares, and those of the lowest frequencies, depend on the mesh.", "Tunnelling between branches is in the conductivity, and is left out of the shares of the heat and of the medians.", "An element's sites are numbered in the order in which the structure lists them.", "The heat capacity and the diffusivity too are the vibrations' alone.", "Wavevectors q are in the reciprocal axes of the conventional cell.", "The remaining notes are on the crystal's structure and ground state.", "In our tests on oxides, the gap in r²SCAN with a U missed measured ones by 0.5 eV on average, and was about as often too wide as too narrow.", "r²SCAN+U can choose the wrong magnetic order, or give one to a crystal that really has none."], "caution": "The crystal's structure or ground state is in some doubt; see the notes after the results.", "structure": {"cell": {"a": 5.842, "b": 4.942, "c": 11.935, "beta": 114.83}, "sites": [["Ca", "2e", 0, 0.1369, 0.25], ["Ca", "2f", 0.5, 0.5272, 0.25], ["Ni", "2a", 0, 0, 0], ["Ni", "2d", 0.5, 0, 0], ["Ni", "4g", 0.2418, 0.4961, 0.9916], ["O", "4g", 0.116, 0.3224, 0.0986], ["O", "4g", 0.1959, 0.1733, 0.9038], ["O", "4g", 0.3029, 0.1838, 0.586], ["O", "4g", 0.3862, 0.328, 0.3969]], "relaxed_in": "r²SCAN+U (U = 2.4 eV on Ni)", "starting_structure": "a calculated one from the Materials Project"}, "values": {"conductivity_W_per_m_K": 7.3, "conductivity_by_axis_W_per_m_K": {"a": 6.2, "b": 9.2, "c": 6.2}, "principal_conductivities_W_per_m_K": [6.1, 6.4, 9.2], "isotopically_pure_conductivity_W_per_m_K": 7.3, "conductivity_in_100_nm_grains_W_per_m_K": 5.1, "conductivity_by_axis_within_one_100_nm_grain_W_per_m_K": {"a": 4.6, "b": 6.7, "c": 4.0}, "frequency_below_which_heat_is_carried_in_100_nm_grains_cm-1": {"50%": 93, "90%": 258}, "percent_of_heat_by_the_lowest_three_branches_in_100_nm_grains": 45, "lattice_thermal_diffusivity_mm2_per_s": 2.6, "isochoric_heat_capacity_MJ_per_m3_K": 2.81, "heat_carriers": {"median_free_path_nm": 38, "median_speed_km_per_s": 4.1, "median_lifetime_ps": 8.6, "percent_of_heat_capacity_that_carries_half_the_heat": 0.64}, "frequency_below_which_heat_is_carried_cm-1": {"50%": 82, "90%": 219}, "percent_of_heat_by_frequency_cm-1": {"0 to 50": 18, "50 to 100": 47, "100 to 150": 17, "150 to 200": 6, "200 to 250": 4, "250 to 300": 4, "over 300": 4}, "percent_of_heat_by_branch": {"1": 14, "2": 23, "3": 16, "4": 13, "5": 12, "6": 2, "7 to 84": 20}, "modes_that_carry_the_most_heat": [{"branch": 3, "at": "q = (0, 1/9, 0)", "equivalent_wavevectors": 2, "frequency_cm-1": 57, "speed_km_per_s": 7.4, "lifetime_ps": 25, "percent_of_heat": 4.4}, {"branch": 2, "at": "q = (0, 1/9, 1/3)", "equivalent_wavevectors": 4, "frequency_cm-1": 56, "speed_km_per_s": 4.7, "lifetime_ps": 26, "percent_of_heat": 4.0}, {"branch": 5, "at": "q = (0, 0, 1/3)", "equivalent_wavevectors": 2, "frequency_cm-1": 74, "speed_km_per_s": 6.9, "lifetime_ps": 18, "percent_of_heat": 4.0}, {"branch": 4, "at": "q = (1/7, 1/9, 0)", "equivalent_wavevectors": 4, "frequency_cm-1": 84, "speed_km_per_s": 7.1, "lifetime_ps": 12, "percent_of_heat": 3.8}, {"branch": 1, "at": "q = (1/7, 0, 0)", "equivalent_wavevectors": 2, "frequency_cm-1": 33, "speed_km_per_s": 4.6, "lifetime_ps": 37, "percent_of_heat": 3.0}, {"branch": 2, "at": "q = (1/7, 1/9, −1/3)", "equivalent_wavevectors": 4, "frequency_cm-1": 52, "speed_km_per_s": 4.9, "lifetime_ps": 16, "percent_of_heat": 2.6}, {"branch": 2, "at": "q = (0, 1/9, 0)", "equivalent_wavevectors": 2, "frequency_cm-1": 32, "speed_km_per_s": 4.3, "lifetime_ps": 45, "percent_of_heat": 2.6}, {"branch": 4, "at": "q = (1/7, 1/9, −1/3)", "equivalent_wavevectors": 4, "frequency_cm-1": 84, "speed_km_per_s": 6.5, "lifetime_ps": 8.7, "percent_of_heat": 2.5}], "heat_capacity_weighted_anharmonic_linewidth_percent_of_frequency": 2.0, "cubic_forces_at_classical_thermal_displacements_percent_of_harmonic": 15, "four_phonon_percent_of_heat_carrying_phonons_scattering": 4, "tunnelling_percent_of_conductivity": 9}, "ground_state": {"method": "r²SCAN+U", "program": "dft", "energy_above_hull_meV_per_atom": 7, "magnetic_order": "ferrimagnetic", "kind_of_order_is_decided_in_this_method": false}, "notes_on_the_results": {"notes": ["The direction of the lowest principal value lies 28° from a.", "The conductivity would be 4% higher without four-phonon scattering, and unchanged in the relaxation-time approximation.", "Our own correction for the longest sound waves, which phono3py's mesh samples poorly, gives 16% of the conductivity.", "The grains' walls are taken to scatter every phonon. The conductivity in grains includes 0.67 W/(m K) of tunnelling, which was calculated again with the walls' scattering added to the modes' widths. The values by axis within one grain include tunnelling.", "Tunnelling isn't calculated again for the mean values without four-phonon scattering and with one isotope of each element, but is held at 0.67 W/(m K).", "By the fitted force constants, the lowest optical mode at Γ is 58 cm⁻¹, moving the atoms mostly along a, with 67% of its kinetic energy on Ni (32% on Ni3 and 17% on Ni2) and 32% on O; and the lowest mode of the waves that double the cell, at q = (0, 0, 1/2), is 38 cm⁻¹, moving the atoms mostly along a, with 57% of its kinetic energy on Ni (28% on Ni3 and 14% on Ni2), 30% on O and 13% on Ca. Under 40 cm⁻¹ the fit can be off by tens of cm⁻¹, and can hide a weak instability. A mode can be low because its atoms are heavy, so these shares needn't show which atom is held most loosely.", "A separate calculation of its harmonic spectrum, by frozen waves, found no imaginary mode at its own wavevectors.", "The remaining notes are on the crystal's structure and ground state.", "The magnetic order is undecided, since the lowest states are too close to rank with confidence."]}, "run_times": {"this_property": ["Drawing of randomly displaced supercells: 2 s on 4 vCPUs (AMD EPYC).", "r²SCAN+U single point, 74 runs (spin-polarised): from 46 s (84 atoms, 8 k-points) to 3.9 min (140 atoms, 12 k-points) on 16 vCPUs (AMD EPYC), summing to 2.5 h.", "PBEsol+U single point, 2 runs (28 atoms, 36 k-points, spin-polarised): 25 to 26 s each on 4 vCPUs (AMD EPYC).", "PBEsol+U single point (28 atoms, 128 k-points, spin-polarised): 25 s on 16 vCPUs (AMD EPYC).", "PBEsol+U search for the lowest filling of the orbitals (28 atoms, 8 k-points, spin-polarised, light settings): 30 s on 4 vCPUs (AMD EPYC).", "PBEsol+U relaxation (28 atoms, 60 k-points, spin-polarised, 8 steps): 30 s on 16 vCPUs (AMD EPYC).", "PBEsol+U single point with band energies, 3 runs (28 atoms, 128 k-points, spin-polarised): from 27 s (bands at 20 k-points) to 57 s (bands at 152 k-points) on 16 vCPUs (AMD EPYC), summing to 2.2 min.", "PBEsol+U DFPT permittivity and Born charges with their ground state (28 atoms, 128 k-points, further k-points of its own for the field's response, spin-polarised): 5.2 min on 16 vCPUs (AMD EPYC).", "phono3py and FourPhonon, phonon Boltzmann transport with three-phonon scattering and randomly sampled four-phonon processes, after a fit of force constants to given forces (28 atoms, 189 three-phonon q-points): 21 min on 16 vCPUs (AMD EPYC).", "Together these used 48 vCPU-hours."]}}